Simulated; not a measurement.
{"formula": "WMo2Te4Se2", "space_group": "P3m1", "property": "electronic permittivity and Born charges", "method": {"name": "HSE06 perturbation theory, with the ions held, on the structure from r²SCAN+rVV10", "program": "dft", "known_error": "In our tests of HSE06 on 19 crystals without moments, the electronic permittivity was typically 2% from the measured one, and at worst 35% too low."}, "notes": ["The indices and the reflectance, at normal incidence, hold well below the gap and above the vibrations, and the polarisability is by Clausius and Mossotti's relation. A single permittivity is a mean over directions, and the single index and the reflectance follow from the mean electronic permittivity. The principal indices are listed lowest first, and the birefringence is their spread.", "Tensors have x along a and y in the plane of a and b, and a Born tensor is that of the atom at its site's listed position, with a row for each direction of the field. An element's sites are numbered in the structure's order.", "The structure's stability wasn't tested in HSE06.", "The values leave out spin–orbit coupling.", "The remaining notes are on the crystal's structure and ground state.", "Without spin–orbit coupling, a narrow gap in r²SCAN+rVV10 of a compound of Sb, Te, Hg or Tl can be too wide as well as too narrow."], "caution": "Some of these results are doubtful; see the notes after them.", "values": {"electronic_permittivity": 13.2, "refractive_index": 3.63, "principal_refractive_indices": [2.504, 4.075, 4.075], "birefringence": 1.571, "reflectance_below_the_gap": 0.322, "electronic_polarisability_Å3_per_formula_unit": 42.4, "electronic_permittivity_tensor": [[16.6, 0, 0], [0, 16.6, 0], [0, 0, 6.27]], "born_charges_e": [{"site": "W", "mean": -0.98, "tensor": [[-1.12, 0, 0], [0, -1.12, 0], [0, 0, -0.69]]}, {"site": "Mo1", "mean": -2.51, "tensor": [[-3.31, 0, 0], [0, -3.31, 0], [0, 0, -0.92]]}, {"site": "Mo2", "mean": -2.52, "tensor": [[-3.32, 0, 0], [0, -3.32, 0], [0, 0, -0.91]]}, {"site": "Te1", "mean": 1.26, "tensor": [[1.66, 0, 0], [0, 1.66, 0], [0, 0, 0.45]]}, {"site": "Te2", "mean": 1.26, "tensor": [[1.66, 0, 0], [0, 1.66, 0], [0, 0, 0.46]]}, {"site": "Te3", "mean": 1.25, "tensor": [[1.65, 0, 0], [0, 1.65, 0], [0, 0, 0.46]]}, {"site": "Te4", "mean": 1.25, "tensor": [[1.66, 0, 0], [0, 1.66, 0], [0, 0, 0.44]]}, {"site": "Se1", "mean": 0.49, "tensor": [[0.56, 0, 0], [0, 0.56, 0], [0, 0, 0.34]]}, {"site": "Se2", "mean": 0.5, "tensor": [[0.57, 0, 0], [0, 0.57, 0], [0, 0, 0.37]]}]}, "structure": {"cell": {"a": 3.451, "c": 21.477}, "sites": [["W", "1a", 0, 0, 0], ["Mo", "1a", 0, 0, 0.348], ["Mo", "1b", "1/3", "2/3", 0.6826], ["Te", "1a", 0, 0, 0.5974], ["Te", "1a", 0, 0, 0.7677], ["Te", "1b", "1/3", "2/3", 0.2629], ["Te", "1b", "1/3", "2/3", 0.4332], ["Se", "1b", "1/3", "2/3", 0.0752], ["Se", "1b", "1/3", "2/3", 0.9248]], "relaxed_in": "r²SCAN+rVV10", "starting_structure": "a calculated one from the Alexandria database"}, "ground_state": {"method": "r²SCAN+rVV10", "program": "dft", "energy_above_hull_meV_per_atom": 42, "magnetic_order": "none"}, "notes_on_the_results": {"notes": ["Those differ slightly, which adds to the error of any difference between the runs, and can by itself fail a check.", "The field's k-mesh was a little too coarse. So HSE06's response is corrected by two thirds of the change that r²SCAN shows from that mesh to a converged one, since HSE06's electronic permittivity changed by about that share in our tests. Uncorrected, the mean electronic permittivity is 12.92.", "Where the gap without exact exchange is narrow or closed, as it is here, HSE06's electronic permittivity can be far off.", "The remaining notes are on the crystal's structure and ground state.", "In a separate calculation of its elastic constants at 0 K, a strain lowered the structure's energy, so it came out mechanically unstable. These values are for it undistorted."]}, "run_times": {"this_property": ["HSE06 single point (9 atoms, 49 k-points): 64 s on 16 vCPUs (Intel Xeon).", "HSE06 DFPT permittivity and Born charges with their ground state (9 atoms, 49 k-points): 6.2 min on 32 vCPUs (Intel Xeon).", "r²SCAN DFPT permittivity and Born charges with their ground state (9 atoms, 49 k-points): 3.6 min on 4 vCPUs (Intel Xeon).", "r²SCAN DFPT permittivity and Born charges with their ground state (9 atoms, 225 k-points, further k-points of its own for the field's response): 65 s on 16 vCPUs (Intel Xeon).", "Together these used 4.1 vCPU-hours."]}}